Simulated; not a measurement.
{"formula": "CeSi2P6", "space_group": "Cmc2_1", "property": "band gap", "method": {"name": "HSE06, without phonons or spin–orbit coupling", "program": "dft", "known_error": "We have no test on such magnets, and in our tests on 44 magnetic insulators of 3d metals HSE06 missed the measured gap by 0.7 eV on average."}, "notes": ["The least direct gap is taken within one spin.", "HSE06's band edges were sought on its k-mesh, at points where the ground state's bands lie at or near their edges, and where its own levels pointed to a narrower gap. So a place that symmetry doesn't fix is usually taken from those bands, and is only rough.", "Coordinates of k are in the reciprocal axes of the conventional cell.", "The remaining notes are on the crystal's structure and ground state.", "r²SCAN leaves the 4f electron of trivalent Ce at the Fermi level, which can make an insulator a metal. A partly filled 4f shell has several states in r²SCAN, and a calculation can end in one that is up to 0.1 eV per atom above the lowest.", "r²SCAN can choose the wrong magnetic order, or give one to a crystal that really has none."], "caution": "Some of these results are doubtful; see the notes after them.", "structure": {"cell": {"a": 10.159, "b": 28.215, "c": 10.396}, "sites": [["Ce", "4a", 0, 0.041, 0], ["Ce", "4a", 0, 0.2342, 0.4614], ["Ce", "4a", 0, 0.3098, 0.9803], ["Ce", "4a", 0, 0.4191, 0.5747], ["Si", "8b", 0.1605, 0.0807, 0.3982], ["Si", "8b", 0.1705, 0.4338, 0.2171], ["Si", "8b", 0.171, 0.1783, 0.191], ["Si", "8b", 0.1771, 0.1649, 0.857], ["P", "4a", 0, 0.0427, 0.2966], ["P", "4a", 0, 0.0773, 0.7201], ["P", "4a", 0, 0.1558, 0.7226], ["P", "4a", 0, 0.2271, 0.1747], ["P", "4a", 0, 0.3186, 0.7003], ["P", "4a", 0, 0.3454, 0.3685], ["P", "4a", 0, 0.4249, 0.9371], ["P", "4a", 0, 0.4689, 0.1131], ["P", "8b", 0.1532, 0.0472, 0.5971], ["P", "8b", 0.1547, 0.3544, 0.2224], ["P", "8b", 0.1598, 0.4576, 0.8228], ["P", "8b", 0.1641, 0.2674, 0.6895], ["P", "8b", 0.1996, 0.4709, 0.4034], ["P", "8b", 0.2022, 0.1565, 0.3985], ["P", "8b", 0.2045, 0.1225, 0.0391], ["P", "8b", 0.2065, 0.242, 0.8866]], "relaxed_in": "r²SCAN", "starting_structure": "a calculated one from the Open Quantum Materials Database"}, "values": {"band_gap_eV": 1.42, "gap_type": "between opposite spins", "valence_top_at": "Γ", "conduction_bottom_at": "near k = (0, 0.5, 0)", "least_direct_gap_eV": 1.44, "least_direct_gap_at": "near k = (0, 0.5, 0)"}, "ground_state": {"method": "r²SCAN", "program": "dft", "energy_above_hull_meV_per_atom": 0, "band_gap_eV": 0.41, "magnetic_order": "ferromagnetic", "kind_of_order_is_decided_in_this_method": false}, "notes_on_the_results": {"notes": ["The valence top is in the minority spin, and the conduction bottom in the other.", "At their nearest, the two edges' k-points lie 0.11 Å⁻¹ apart.", "HSE06's result is from a start with the d or f orbitals filled another way.", "From the usual start a spin shrank or turned over, and the run ended within 1 meV per atom of it, with no atom moved.", "The remaining notes are on the crystal's structure and ground state.", "The magnetic order is undecided, since the lowest states are too close to rank with confidence."]}, "run_times": {"this_property": ["HSE06 single point with band energies, with its SCF unconverged (72 atoms, 6 k-points, bands at 2 k-points, spin-polarised): 7.2 min on 32 vCPUs (AMD EPYC).", "HSE06 single point with band energies, 2 runs (72 atoms, 6 k-points, bands at 2 k-points, spin-polarised): 98 min to 2.4 h each on 32 vCPUs (AMD EPYC).", "PBEsol+U single point, 2 runs (72 atoms, 4 k-points, spin-polarised): 48 s to 9.6 min each on 16 vCPUs (AMD EPYC).", "PBEsol+U search for the lowest filling of the orbitals (72 atoms, 4 k-points, spin-polarised, light settings): 4.5 min on 16 vCPUs (AMD EPYC).", "Together these used 138 vCPU-hours."]}}